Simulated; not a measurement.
{"formula": "InIrSe3", "space_group": "C2/m", "property": "phonon spectrum", "method": {"name": "harmonic phonons by finite displacements in r²SCAN", "program": "The DFT code for the forces and phonopy 4.13 for the interpolation, with our own scripts for the force constants and sums", "known_error": "In our tests of r²SCAN on insulators without moments, the highest optical frequency at Γ, without any longitudinal shift, was typically 1.3% from the measured one (91 crystals) and the entropy at 298 K 1.2% (62), with nine in ten within about 6 and 4%, but one soft polar mode was 30% too low."}, "notes": ["The force constants are from frozen waves at 6 distinct wavevectors, on a superlattice that is at least 13 Å across.", "The LO–TO splitting is from Born charges and ε∞ found by perturbation theory with r²SCAN.", "The optical frequencies at Γ are without the shift of the longitudinal modes.", "The sums over the modes are given whether or not the crystal survives to each temperature, and leave out anharmonicity and thermal expansion.", "An instability between the calculated wavevectors could be missed, as could a weak one to a uniform strain.", "The Debye temperature is that of a Debye spectrum with the same mean frequency, and can lie far from the usual one, which rests on the sound waves.", "The dispersion's lines are in the reciprocal axes of the conventional cell, and run from Γ up to the wave that doubles the primitive cell. A point with * is interpolated, which is least sure for the lowest branches, and can make a real mode imaginary. At ζ = 0 the longitudinal modes have their shift for that direction.", "Wavevectors q are in the reciprocal axes of the conventional cell. After ≡ comes the shortest equivalent one.", "The values leave out spin–orbit coupling."], "values": {"has_imaginary_modes": false, "highest_frequency_cm-1": 253, "optical_frequencies_at_gamma_cm-1": [59, 66, 76, 103, 104, 104, 118, 143, 149, 150, 151, 160, 169, 175, 176, 188, 190, 204, 211, 213, 217, 221, 227, 232, 234, 238, 250], "highest_longitudinal_frequency_at_gamma_cm-1": 253, "frequencies_at_zone_boundary_cm-1": {"q = (0, 0, 1/2)": [25, 35, 61, 68, 68, 75, 95, 101, 114, 117, 144, 144, 146, 156, 161, 166, 174, 182, 184, 190, 196, 211, 215, 216, 217, 228, 229, 237, 240, 247], "q = (1, 0, 0) ≡ (0, 1, 0)": [47, 53, 57, 59, 64, 83, 88, 89, 107, 110, 119, 125, 153, 175, 175, 177, 178, 186, 190, 198, 203, 208, 210, 214, 215, 219, 225, 234, 243, 251], "q = (1/2, 1/2, 0)": [47, 62, 63, 66, 72, 84, 87, 88, 105, 105, 120, 138, 159, 167, 170, 174, 177, 181, 188, 196, 203, 205, 211, 213, 217, 222, 227, 228, 242, 252], "q = (1/2, 1/2, 1/2)": [48, 51, 58, 66, 68, 71, 85, 92, 96, 106, 120, 146, 159, 170, 172, 175, 177, 184, 191, 200, 202, 207, 214, 215, 217, 219, 227, 231, 244, 250], "q = (1, 0, 1/2) ≡ (0, 1, 1/2)": [49, 52, 66, 69, 80, 82, 84, 88, 97, 101, 123, 135, 151, 170, 176, 176, 182, 184, 186, 200, 203, 203, 206, 212, 218, 219, 229, 240, 240, 247]}, "dispersion_cm-1": {"(ζ, 0, 0)": {"ζ = 0": [0, 0, 0, 59, 66, 76, 103, 104, 110, 118, 143, 149, 150, 153, 160, 169, 175, 176, 188, 190, 204, 211, 213, 217, 221, 227, 234, 234, 238, 250], "ζ = 1/2*": [47, 52, 63, 71, 78, 79, 85, 89, 100, 109, 132, 133, 157, 169, 170, 174, 177, 181, 185, 197, 198, 209, 212, 214, 217, 218, 227, 237, 239, 249], "ζ = 1": [47, 53, 57, 59, 64, 83, 88, 89, 107, 110, 119, 125, 153, 175, 175, 177, 178, 186, 190, 198, 203, 208, 210, 214, 215, 219, 225, 234, 243, 251]}, "(0, ζ, 0)": {"ζ = 0": [0, 0, 0, 59, 66, 76, 103, 104, 104, 122, 143, 149, 150, 151, 160, 169, 175, 176, 188, 190, 204, 211, 213, 217, 221, 227, 232, 234, 238, 253], "ζ = 1/2*": [25, 32, 58, 60, 61, 72, 95, 99, 106, 111, 128, 139, 152, 168, 171, 175, 177, 178, 188, 191, 206, 207, 214, 215, 219, 222, 225, 238, 238, 253], "ζ = 1": [47, 53, 57, 59, 64, 83, 88, 89, 107, 110, 119, 125, 153, 175, 175, 177, 178, 186, 190, 198, 203, 208, 210, 214, 215, 219, 225, 234, 243, 251]}, "(0, 0, ζ)": {"ζ = 0": [0, 0, 0, 59, 66, 87, 103, 104, 105, 118, 143, 149, 150, 157, 164, 169, 175, 176, 188, 190, 204, 211, 213, 217, 221, 227, 232, 234, 238, 250], "ζ = 1/4*": [16, 25, 43, 55, 70, 86, 95, 102, 113, 116, 143, 148, 148, 156, 162, 168, 175, 178, 187, 187, 201, 211, 215, 216, 219, 228, 230, 236, 239, 249], "ζ = 1/2": [25, 35, 61, 68, 68, 75, 95, 101, 114, 117, 144, 144, 146, 156, 161, 166, 174, 182, 184, 190, 196, 211, 215, 216, 217, 228, 229, 237, 240, 247]}}, "density_of_states": {"bin_width_cm-1": 20, "percent_of_modes": [0, 2, 8, 9, 9, 6, 5, 5, 13, 11, 17, 10, 6]}, "mean_frequency_cm-1": 155, "mean_frequency_by_element_cm-1": {"In": 117, "Ir": 143, "Se": 172}, "debye_temperature_of_the_mean_frequency_K": 298, "widest_gap_cm-1": 0, "zero_point_energy_meV_per_atom": 28.8, "vibrational_free_energy_meV_per_atom": {"50 K": 28, "100 K": 24, "200 K": 3, "298 K": -29, "600 K": -171, "1000 K": -417}, "vibrational_entropy_J_per_K_mol_atoms": {"50 K": 4.4, "100 K": 12.9, "200 K": 26.6, "298 K": 35.8, "600 K": 52.7, "1000 K": 65.3}, "isochoric_heat_capacity_J_per_K_mol_atoms": {"50 K": 7.9, "100 K": 16.5, "200 K": 22.2, "298 K": 23.6, "600 K": 24.6, "1000 K": 24.8}, "isochoric_specific_heat_at_298_K_J_per_g_K": 0.217, "mean_on_site_force_constant_N_per_m": {"In": 121, "Ir": 273, "Se": 153}, "rms_displacement_along_one_axis_at_298_K_Å": {"In": 0.106, "Ir": 0.073, "Se": 0.087}, "rms_displacement_along_one_axis_at_0_K_Å": {"In": 0.041, "Ir": 0.029, "Se": 0.039}, "rms_displacement_by_axis_at_298_K_Å": {"In": {"a": 0.097, "b": 0.096, "c": 0.112}, "Ir": {"a": 0.066, "b": 0.07, "c": 0.081}, "Se": {"a": 0.084, "b": 0.087, "c": 0.091}}}, "structure": {"cell": {"a": 6.688, "b": 11.527, "c": 6.547, "beta": 113.22}, "sites": [["In", "4i", 0.137, 0, 0.3041], ["Ir", "4g", 0, 0.331, 0], ["Se", "4i", 0.2828, 0, 0.7694], ["Se", "8j", 0.2136, 0.303, 0.7634]], "relaxed_in": "r²SCAN", "starting_structure": "a calculated one from the Alexandria database"}, "ground_state": {"method": "r²SCAN", "program": "dft", "energy_above_hull_meV_per_atom": 39, "magnetic_order": "none"}, "notes_on_the_results": {"notes": ["The zone's boundary is listed only where a wave doubles the cell. The softest mode there has 43% of its kinetic energy on Se, 35% on Ir and 23% on In, and moves the atoms mostly along b.", "The spectrum has no gap wider than 6 cm⁻¹.", "The remaining notes are on the crystal's structure and ground state.", "At its size, the gap in r²SCAN is typically 20 to 40% too narrow, by our tests, and can be under half the real one."]}, "run_times": {"this_property": ["r²SCAN single point, 77 runs: from 12 s (10 atoms, 256 k-points) to 2.4 min (20 atoms, 128 k-points) on 16 vCPUs, summing to 63 min.", "r²SCAN DFPT permittivity and Born charges with their ground state (10 atoms, 5×5×5 k-mesh, 7×7×7 k-mesh for the density and further k-points of its own for the field's response): 92 s on 16 vCPUs (AMD EPYC).", "phonopy, phonon spectrum and thermal properties from given force constants (10 atoms): 4 s on 4 vCPUs (Intel Xeon).", "phonopy, phonon density of states from given force constants (10 atoms): 2 s on 4 vCPUs (Intel Xeon).", "phonopy, phonon dispersion from given force constants (10 atoms): 2 s on 4 vCPUs (Intel Xeon).", "Together these used 17 vCPU-hours."]}}